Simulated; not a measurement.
{"formula": "ErSI", "space_group": "Pmmn", "property": "orbital make-up of the electronic states", "method": {"name": "r²SCAN+rVV10, with Löwdin's projections of the states", "program": "our DFT code", "known_error": "In our tests on 61 crystals, our DFT code and VASP agreed within 0.05 eV on a centre and 1 point on a share nine times in ten, but another choice of orbitals often changes a share by 10 to 60% of itself, and typically moves a centre by 0.1 eV, or by 0.3 for an early metal's d and 0.7 for a metal's p."}, "notes": ["Our DFT code projects the states on free atoms' orbitals, made orthogonal by Löwdin's method, and our own script averages over energy, so counts and shares are approximate.", "A shell's centre is the mean energy of the middle 80% of its filled states, over all its element's atoms, and its marks are the means around their 10% and 90% points. Its count includes its share of the bonds, so a formally empty shell has one too.", "Energies are from the valence-band top, and states are counted down to −17 eV. A shell may have gaps between its marks, so its centre is a mean and needn't be a level. Weight in a distant band can pull a mark far out, and the centre too.", "The shares of the highest filled and the lowest empty state are means over any states that are degenerate with them. Those within 0.3 eV can differ, since a flatter band nearby can outweigh that state.", "The rest of the states lies in shells that aren't named, such as most elements' outer s, or in no orbital, as between the atoms. Most metals' empty p shells aren't projected on, so their neighbours' counts and shares take in part of that weight.", "The d shell of Er is wide enough to take in part of the neighbours' states, so its weight in the filled states can be too high.", "These states are calculated without spin–orbit coupling, which would split I 5p.", "The remaining notes are on the crystal's structure and ground state.", "Er is calculated as trivalent, with its 4f electrons held in the core, so their moment and levels are left out. Its PAW file is pslibrary's, regenerated with an added f projector that was set by agreement with VASP.", "The gap in r²SCAN+rVV10 is usually too narrow, but the 4f levels that are left out, above all Pr's and Tb's, can really lie inside a wide gap, and make the real one narrower still.", "With spin–orbit coupling a gap in r²SCAN+rVV10 is usually too narrow, so it needn't be nearer the real one than the gap without.", "The ground state's values with spin–orbit coupling are our DFT code's without it, plus the changes that VASP finds in r²SCAN, since our DFT code can't add it with our PAW files that hold 4f electrons in the core."], "caution": "The crystal's structure or ground state is in some doubt; see the notes after the results.", "values": {"filled_shells": {"Er 5d": {"electrons_per_atom": 1.8, "centre_eV": null, "lower_mark_eV": null, "upper_mark_eV": -1.0}, "S 3p": {"electrons_per_atom": 4.7, "centre_eV": -2.02, "lower_mark_eV": -3.4, "upper_mark_eV": -0.7}, "I 5p": {"electrons_per_atom": 5.3, "centre_eV": -1.25, "lower_mark_eV": -2.5, "upper_mark_eV": -0.4}}, "shares_within_0.3_eV_of_the_valence_band_top_percent": {"I 5p": 69, "S 3p": 26, "Er 5d": 4, "the rest": 1}, "shares_within_0.3_eV_of_the_conduction_band_bottom_percent": {"Er 5d": 77, "S 3p": 8, "I 5p": 6, "the rest": 9}, "shares_of_the_highest_filled_state_percent": {"I 5p": 64, "S 3p": 35, "the rest": 1}, "shares_of_the_lowest_empty_state_percent": {"Er 5d": 73, "S 3p": 11, "the rest": 16}}, "structure": {"origin_choice": 2, "cell": {"a": 4.11, "b": 5.286, "c": 9.118}, "sites": [["Er", "2a", 0.25, 0.25, 0.12], ["S", "2b", 0.25, 0.75, 0.073], ["I", "2b", 0.25, 0.75, 0.6405]], "relaxed_in": "r²SCAN+rVV10", "starting_structure": "a calculated one, made by putting other elements into a structure from the Materials Project or the Crystallography Open Database and relaxing it with the learned potential PET-OMat"}, "ground_state": {"method": "r²SCAN+rVV10", "program": "our DFT code", "energy_above_hull_meV_per_atom": 0, "magnetic_order_without_4f_moments": "none"}, "notes_on_the_results": {"notes": ["Part of Er 5d lies far down, among the s bands, which pull its lower mark down to −11.6 eV, and can pull its centre too, which comes out at −3.14 eV, so neither is given as a value.", "The remaining notes are on the crystal's structure and ground state.", "Learned potentials relaxed some other structures of this formula and put them higher, and DFT didn't calculate them, so one may still be lower.", "The ground state's band edges weren't searched for again with spin–orbit coupling, so its gap with that may be too wide."]}, "run_times": {"this_property": ["Our DFT code, r²SCAN+rVV10 single point with density of states (6 atoms, 90 k-points, 924-point k-mesh for the density of states): 23 s on 16 vCPUs (Intel Xeon)."]}}